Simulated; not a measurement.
{"material": "amorphous SiO₂/largely crystalline HfO₂ with an oxide layer of 75% Dy and 25% Tl", "family": "dipole layers between amorphous silica and largely crystalline hafnia", "design": {"dopant": "Tl", "codopant": "Dy", "share": 75}, "added_cations_1e14_per_cm2": {"Dy": 5.44, "Tl": 1.81}, "method": "Learned potentials made this structure. NEP89 quenched the two films, and PET-MAD relaxed them, and then, with every mass set to 25 u, melted the middle of the stack at 5000 K, held it at 3200 K for 4.5 ps, cooled it to 1400 K in 9 ps and then to 100 K, and relaxed it. r²SCAN in our DFT code at 500 eV (PAW, Γ point, dipole correction) then relaxed it for up to 12 steps, towards 0.12 eV/Å. Atoms tagged 0 stayed where the potentials put them, and those tagged 2 moved as one body. The undoped stacks' and crystalline oxides' values were calculated beforehand in our DFT code, with the same PAW files. A threshold shift is the vacuum step of a blank, which is the same stack with a layer of HfO₂, less this stack's. The learned potential is poor for open 4f shells, so it melted Y in place of Dy, and only the DFT relaxation tells the two apart. There Dy is trivalent, with its 4f electrons held in the core, so their levels are left out of the gap.", "check_against_measurements": "This method missed its check: for six elements, differences between mean shifts were 0.32 V off, where 0.25 was allowed and predicting no change gives 0.44. That supports a large change's direction, and not its size. The other quantities are unchecked. Measured with Dy alone, in other stacks: about −0.25 V from a 1 nm cap, of which an unknown share reached the interface (Van Elshocht et al., Journal of Vacuum Science and Technology B 27, 209, 2009). No measured shift was compared for Tl.", "limits": "There is no silicon channel, gate metal or fixed charge, and the layer was put at the interface by hand. The potentials have no explicit long-range electrostatics. PET-MAD's energies favour large dipoles more than r²SCAN's do, so it probably exaggerates differences between layers. The slab's free faces can set its gap. The melt's height is fixed by an assumed volume for each oxide, which the added thickness mostly repeats.", "note": "This is one small glass. Its step scatters from glass to glass by 0.6 to 1.2 V, depending on the layer, so only the mean of many is a prediction. A state's shares are as our DFT code divides it among the atoms, and another division would give other shares.", "caution": "Some of these results are doubtful; see the notes after them.", "zero_of_the_shifts": "The blank only adds HfO₂ to HfO₂, which should shift nothing, yet its vacuum step lies 0.26 ± 0.05 V from that of the stack with no layer, for an unknown cause. So the zero of these shifts is unsure by about that much, and those from the blank were mostly more negative than the measured ones.", "threshold_shift_of_all_cells_V": {"mean": -0.504, "standard_error": 0.078, "cells": 124, "mean_from_the_stack_with_no_layer": -0.222}, "r2SCAN": {"vacuum_step_hafnia_less_silica_eV": -1.922, "slab_gap_eV": 3.86, "highest_filled_state_shares": {"O": 0.63, "Si": 0.01, "Hf": 0.01, "Dy": 0.03, "Tl": 0.33}, "lowest_empty_state_shares": {"O": 0.4, "Si": 0.0, "Hf": 0.6, "Dy": 0.0, "Tl": 0.0}, "threshold_shift_V": 0.304, "largest_force_left_eV_per_angstrom": 0.091, "dopants": {"Dy": {"effective_coordination_number": 5.54, "oxygen_bond_angstrom": 2.257, "share_of_its_oxygens_on_Si": 0.4, "share_of_its_oxygens_on_Hf": 0.6}, "Tl": {"effective_coordination_number": 3.4, "oxygen_bond_angstrom": 2.666, "share_of_its_oxygens_on_Si": 0.43, "share_of_its_oxygens_on_Hf": 0.43}}, "Si_O_Si_bridges": 43, "oxygens_on_one_Si": 10, "O_O_bonds": 0}, "structure_from_the_learned_potentials": {"cell_angstrom": [10.5, 10.5, 29.0], "elements": "O O O O Si O Si O O O O O Si O O Si Si Si O Si Si O O O Si O Si O O Si O O O Si O O O O O Si Si O O Si O O O O O Si Si O O O O O O Si Si O Si O O O Si Si O O Si O O Si O O Hf Hf O O O O O O O O O Hf Hf O Hf O Hf Hf Hf Hf O O Hf O Hf O O O O O O O O Hf Hf O Hf Hf Hf O O O Hf O O O O O O Hf O Hf O O O O O O Hf Hf O O O Hf O O O O Hf Hf Dy O Dy Dy Tl O O Dy O Dy O O O O O O Dy Tl", "tags": "101100001101111010111001000011101101111100010001011101000000111001010010112112121122211212111222212212111212222211222221211211111212212111122212111111111111111111", "positions_angstrom": [[2.4, 6.178, 10.337], [8.443, 6.073, 7.711], [6.443, 7.69, 11.269], [5.413, 10.147, 11.718], [9.724, 2.888, 8.193], [2.887, 0.908, 7.897], [4.263, 3.494, 6.865], [10.034, 6.24, 5.701], [1.062, 9.421, 9.831], [0.26, 0.854, 11.338], [4.219, 4.968, 6.198], [10.203, 6.533, 10.097], [3.502, 1.765, 9.094], [4.113, 8.187, 10.256], [1.076, 7.569, 12.179], [7.697, 0.242, 5.722], [1.246, 4.594, 13.563], [8.454, 5.959, 6.078], [6.77, 1.934, 10.712], [0.994, 6.357, 11.087], [5.066, 8.533, 11.577], [3.634, 6.554, 8.06], [2.22, 6.694, 5.896], [8.481, 1.009, 12.148], [1.938, 1.7, 6.811], [7.77, 4.581, 5.488], [6.352, 8.117, 5.982], [4.83, 7.526, 5.838], [9.539, 6.903, 13.871], [5.987, 0.546, 10.478], [7.8, 5.683, 10.129], [3.028, 2.708, 6.109], [8.923, 8.771, 8.89], [9.107, 5.679, 9.162], [8.655, 2.882, 7.005], [9.1, 1.972, 9.42], [4.424, 8.016, 12.94], [1.508, 5.832, 14.571], [2.373, 1.56, 10.234], [8.391, 2.121, 10.912], [7.491, 9.409, 8.365], [9.236, 10.458, 5.279], [0.541, 7.594, 7.796], [9.878, 0.354, 12.595], [6.641, 9.567, 5.25], [3.904, 3.24, 8.457], [10.012, 4.357, 8.827], [6.853, 9.951, 9.699], [6.643, 8.289, 7.565], [3.817, 6.685, 9.675], [6.462, 6.08, 11.009], [2.462, 10.311, 12.143], [7.672, 0.173, 7.356], [9.63, 9.254, 12.696], [0.144, 10.117, 7.564], [0.609, 8.67, 5.395], [5.844, 3.1, 6.694], [0.024, 8.908, 8.644], [0.727, 7.261, 6.196], [7.322, 1.73, 5.17], [0.017, 8.078, 13.33], [0.644, 5.089, 12.086], [5.067, 5.75, 10.19], [1.306, 0.767, 5.639], [0.179, 10.134, 5.933], [1.633, 0.175, 10.819], [0.671, 2.4, 7.612], [0.92, 8.556, 14.638], [3.73, 6.478, 6.462], [7.495, 7.1, 5.436], [4.799, 0.977, 9.523], [7.357, 3.101, 6.077], [7.133, 8.521, 19.164], [2.273, 1.906, 19.42], [7.422, 7.092, 23.402], [1.278, 3.615, 19.751], [1.544, 1.845, 15.8], [8.57, 1.843, 23.83], [3.976, 5.808, 15.714], [8.896, 3.594, 22.017], [4.642, 3.775, 17.972], [10.205, 8.849, 20.16], [3.32, 5.339, 23.827], [0.922, 3.59, 21.824], [0.883, 8.842, 23.782], [1.249, 0.112, 19.639], [0.277, 3.378, 16.213], [8.571, 8.841, 23.83], [5.884, 3.722, 19.538], [6.171, 3.595, 21.817], [3.444, 8.885, 17.814], [9.078, 1.817, 18.537], [1.054, 7.087, 19.587], [7.422, 3.593, 23.403], [3.326, 8.846, 23.826], [6.13, 8.844, 23.771], [4.762, 8.845, 22.296], [10.408, 3.878, 14.234], [10.014, 8.843, 22.308], [3.325, 1.843, 23.826], [10.233, 0.101, 18.305], [3.641, 3.593, 22.009], [10.268, 1.807, 20.215], [4.494, 7.109, 18.21], [2.208, 8.78, 19.632], [3.646, 7.093, 22.017], [1.866, 7.121, 17.524], [4.761, 1.845, 22.296], [7.425, 0.091, 23.403], [0.881, 1.844, 23.784], [10.013, 1.844, 22.309], [2.175, 3.591, 23.406], [5.947, 10.472, 19.609], [6.674, 5.326, 12.416], [8.894, 7.096, 22.011], [6.125, 5.344, 23.774], [2.175, 7.093, 23.407], [6.172, 7.091, 21.815], [0.924, 7.096, 21.823], [4.901, 5.315, 20.257], [3.645, 0.095, 22.01], [2.224, 5.379, 19.532], [4.742, 10.487, 18.03], [2.18, 0.092, 23.408], [4.09, 1.465, 15.12], [5.82, 7.085, 19.694], [7.103, 5.69, 18.975], [2.025, 3.956, 17.189], [5.279, 1.856, 20.104], [0.877, 5.347, 23.775], [3.673, 8.891, 15.895], [8.568, 5.345, 23.826], [4.759, 5.342, 22.298], [3.397, 5.44, 17.51], [6.129, 1.846, 23.77], [4.854, 8.871, 20.226], [10.2, 5.289, 20.181], [8.949, 5.125, 18.546], [7.717, 0.379, 18.759], [8.898, 0.093, 22.017], [0.924, 0.092, 21.827], [6.173, 0.092, 21.817], [8.942, 8.987, 18.525], [10.009, 5.346, 22.302], [2.424, 1.42, 13.711], [0.139, 0.79, 13.945], [10.465, 6.973, 16.082], [3.102, 7.44, 14.469], [5.008, 4.016, 14.237], [2.466, 3.582, 13.374], [8.849, 3.497, 11.527], [8.761, 4.992, 12.907], [2.076, 10.413, 17.624], [0.284, 10.499, 16.033], [9.442, 5.077, 16.573], [9.795, 7.037, 18.382], [10.333, 3.515, 18.338], [9.451, 1.886, 16.548], [7.758, 3.299, 18.875], [9.333, 8.854, 16.57], [3.346, 1.829, 17.156], [5.723, 10.164, 14.902]]}, "structure_after_r2SCAN": {"cell_angstrom": [10.5, 10.5, 29.0], "elements": "O O O O Si O Si O O O O O Si O O Si Si Si O Si Si O O O Si O Si O O Si O O O Si O O O O O Si Si O O Si O O O O O Si Si O O O O O O Si Si O Si O O O Si Si O O Si O O Si O O Hf Hf O O O O O O O O O Hf Hf O Hf O Hf Hf Hf Hf O O Hf O Hf O O O O O O O O Hf Hf O Hf Hf Hf O O O Hf O O O O O O Hf O Hf O O O O O O Hf Hf O O O Hf O O O O Hf Hf Dy O Dy Dy Tl O O Dy O Dy O O O O O O Dy Tl", "tags": "101100001101111010111001000011101101111100010001011101000000111001010010112112121122211212111222212212111212222211222221211211111212212111122212111111111111111111", "positions_angstrom": [[2.425, 6.028, 10.294], [8.443, 6.073, 7.711], [6.404, 7.652, 11.274], [5.355, 10.102, 11.69], [9.724, 2.888, 8.193], [2.887, 0.908, 7.897], [4.263, 3.494, 6.865], [10.034, 6.24, 5.701], [1.081, 9.388, 9.808], [0.296, 0.86, 11.272], [4.219, 4.968, 6.198], [10.23, 6.537, 10.048], [3.524, 1.754, 9.085], [4.068, 8.12, 10.26], [1.165, 7.383, 12.152], [7.697, 0.242, 5.722], [1.12, 4.407, 13.42], [8.454, 5.959, 6.078], [6.682, 1.916, 10.669], [1.005, 6.218, 11.008], [5.018, 8.485, 11.571], [3.634, 6.554, 8.06], [2.22, 6.694, 5.896], [8.415, 0.804, 11.909], [1.938, 1.7, 6.811], [7.77, 4.581, 5.488], [6.352, 8.117, 5.982], [4.83, 7.526, 5.838], [9.422, 6.802, 13.613], [5.947, 0.492, 10.455], [7.844, 5.677, 10.19], [3.028, 2.708, 6.109], [8.925, 8.768, 8.884], [9.109, 5.681, 9.156], [8.655, 2.882, 7.005], [9.067, 1.927, 9.354], [4.386, 7.965, 12.938], [1.275, 5.626, 14.473], [2.432, 1.526, 10.258], [8.312, 2.035, 10.809], [7.491, 9.409, 8.365], [9.236, 10.458, 5.279], [0.541, 7.594, 7.796], [9.818, 0.204, 12.38], [6.641, 9.567, 5.25], [3.904, 3.24, 8.457], [10.012, 4.357, 8.827], [6.86, 9.914, 9.713], [6.643, 8.289, 7.565], [3.816, 6.624, 9.659], [6.437, 6.05, 10.991], [2.423, 10.179, 12.094], [7.672, 0.173, 7.356], [9.681, 9.089, 12.328], [0.144, 10.117, 7.564], [0.609, 8.67, 5.395], [5.844, 3.1, 6.694], [0.024, 8.908, 8.644], [0.727, 7.261, 6.196], [7.322, 1.73, 5.17], [-0.039, 7.942, 13.13], [0.584, 4.936, 11.942], [5.091, 5.709, 10.12], [1.306, 0.767, 5.639], [0.179, 10.134, 5.933], [1.656, 0.132, 10.768], [0.671, 2.4, 7.612], [0.75, 8.399, 14.503], [3.73, 6.478, 6.462], [7.495, 7.1, 5.436], [4.797, 0.893, 9.441], [7.357, 3.101, 6.077], [6.786, 8.263, 18.888], [1.92, 1.655, 19.216], [7.067, 6.823, 23.121], [0.931, 3.387, 19.454], [1.31, 1.617, 15.661], [8.215, 1.573, 23.549], [3.726, 5.548, 15.514], [8.541, 3.325, 21.736], [4.325, 3.518, 17.709], [9.821, 8.582, 19.89], [2.965, 5.07, 23.547], [0.567, 3.32, 21.544], [0.528, 8.573, 23.502], [0.892, -0.132, 19.394], [-0.003, 3.12, 15.992], [8.216, 8.571, 23.55], [5.562, 3.463, 19.267], [5.816, 3.325, 21.537], [3.137, 8.642, 17.654], [8.732, 1.551, 18.239], [0.695, 6.829, 19.327], [7.067, 3.323, 23.123], [2.971, 8.577, 23.546], [5.775, 8.575, 23.491], [4.407, 8.575, 22.016], [10.284, 3.631, 14.014], [9.659, 8.574, 22.027], [2.97, 1.574, 23.545], [9.9, -0.163, 18.04], [3.286, 3.323, 21.728], [9.895, 1.543, 19.936], [4.164, 6.84, 17.969], [1.833, 8.519, 19.414], [3.291, 6.824, 21.736], [1.538, 6.854, 17.312], [4.406, 1.575, 22.016], [7.07, -0.178, 23.123], [0.526, 1.575, 23.504], [9.658, 1.574, 22.028], [1.82, 3.322, 23.126], [5.635, 10.204, 19.346], [6.565, 5.244, 12.373], [8.539, 6.826, 21.731], [5.77, 5.074, 23.493], [1.82, 6.823, 23.127], [5.817, 6.822, 21.535], [0.569, 6.826, 21.542], [4.559, 5.047, 19.983], [3.29, -0.174, 21.729], [1.877, 5.15, 19.345], [4.428, 10.253, 17.789], [1.825, -0.177, 23.128], [3.876, 1.287, 15.0], [5.498, 6.812, 19.426], [6.758, 5.411, 18.707], [1.681, 3.704, 17.097], [4.95, 1.592, 19.827], [0.522, 5.078, 23.495], [3.398, 8.628, 15.746], [8.213, 5.076, 23.546], [4.404, 5.073, 22.018], [3.08, 5.195, 17.283], [5.774, 1.576, 23.49], [4.498, 8.61, 19.93], [9.826, 5.017, 19.895], [8.6, 4.866, 18.229], [7.385, 0.103, 18.463], [8.543, -0.177, 21.737], [0.569, -0.178, 21.547], [5.818, -0.177, 21.536], [8.597, 8.732, 18.232], [9.654, 5.077, 22.022], [2.236, 1.297, 13.6], [-0.049, 0.583, 13.8], [10.21, 6.751, 15.848], [2.916, 7.23, 14.266], [4.943, 3.764, 14.24], [2.386, 3.448, 13.273], [8.787, 3.366, 11.483], [8.622, 4.872, 12.829], [1.774, 10.163, 17.43], [0.051, 10.245, 15.832], [9.132, 4.834, 16.258], [9.445, 6.773, 18.098], [9.959, 3.261, 18.067], [9.17, 1.626, 16.27], [7.407, 3.032, 18.554], [9.046, 8.609, 16.3], [3.086, 1.579, 17.014], [5.486, 9.934, 14.851]]}, "notes_on_the_results": {"known_limit": "Where our DFT code holds a lanthanide's 4f shell in the core, it uses pslibrary's PAW files with an added f projector. That projector was set by agreement with VASP, so a repeat in VASP isn't wholly independent. "}, "run_times": ["melt and quench of 2 cells with the learned potential PET-MAD, 64 runs (162 atoms): 2,609 to 7,715 s each on 4 vCPUs (AMD EPYC, Intel Xeon).", "r²SCAN relaxation in our DFT code, 124 runs (162 atoms): 99 to 851 s each on 16 vCPUs (AMD EPYC, Intel Xeon).", "HSE06 single point in our DFT code, 4 runs (162 atoms): 441 to 795 s each on 16 vCPUs (AMD EPYC, Intel Xeon)."]}